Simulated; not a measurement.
{"formula": "CsRbAl2I8", "space_group": "R-3", "property": "relaxed structure and formation energy", "method": {"name": "r²SCAN+rVV10", "program": "our DFT code"}, "notes": ["A learned potential took the relaxation's first steps, and DFT finished it. No distortion of lower symmetry was looked for, except any that an order of spins or orbitals brings, so the crystal may be unstable against one.", "The values with spin–orbit coupling rest on a further run, with no atom moved. All the others leave it out. In our tests on six compounds, our DFT code and VASP differed by 0.01 eV per atom on average in the coupling's effect on the formation energy.", "The hull is built from a list of measured and predicted phases of these elements, in the same method. Most of those were relaxed by a learned potential and then loosely by DFT, which in a few left the potential's cell as it was.", "A label such as I1 counts that element's sites, in the structure's order.", "The formation energy is relative to bcc Cs, bcc Rb, fcc Al and solid I₂.", "Our list of phases has no other structure of this formula, so none was compared.", "The gap of a halide in r²SCAN+rVV10 is typically 25 to 35% too narrow, by our tests.", "With spin–orbit coupling a gap in r²SCAN+rVV10 is usually too narrow, so it needn't be nearer the real one than the gap without."], "values": {"formation_energy_eV_per_atom": -1.144, "energy_above_hull_meV_per_atom": 15, "cohesive_energy_eV_per_atom": 2.87, "band_gap_eV": 4.14, "gap_is_direct": true, "least_direct_gap_eV": 4.14, "density_g_per_cm3": 3.92, "volume_Å3_per_atom": 45.4, "magnetic_order": "none", "formation_energy_with_spin_orbit_eV_per_atom": -1.128, "band_gap_with_spin_orbit_eV": 3.88, "least_direct_gap_with_spin_orbit_eV": 3.88, "dimensions_of_bonding": 3, "is_polar": false, "nearest_neighbours_Å": {"Al–I": 2.54, "Rb–I": 3.65, "Cs–I": 4.02}, "neighbours": {"Cs": "12 I (6 at 4.02 and 6 at 4.44 Å) [CsI₁₂ cuboctahedron]", "Rb": "6 I at 3.65 Å [RbI₆ octahedron]", "Al": "4 I (1 at 2.54 and 3 at 2.55 Å) [AlI₄ tetrahedron]", "I1": "1 Al at 2.54 Å and 3 Cs at 4.44 Å", "I2": "1 Al at 2.55 Å, 1 Rb at 3.65 Å and 1 Cs at 4.02 Å"}, "lowest_mixture_of_other_formulas": [{"formula": "CsAlI4", "space_group": "P2_1/c", "share_of_atoms": 0.5, "formation_energy_eV_per_atom": -1.183, "structure_is_by_analogy": true}, {"formula": "RbAlI4", "space_group": "P2_1/c", "share_of_atoms": 0.5, "formation_energy_eV_per_atom": -1.135, "structure_is_by_analogy": true}], "energy_above_that_mixture_meV_per_atom": 15}, "structure": {"cell": {"a": 7.679, "c": 32.007}, "sites": [["Cs", "3a", 0, 0, 0], ["Rb", "3b", 0, 0, 0.5], ["Al", "6c", 0, 0, 0.2583], ["I", "6c", 0, 0, 0.3375], ["I", "18f", -0.0052, 0.3891, 0.4355]], "relaxed_in": "r²SCAN+rVV10", "before_relaxation": {"source": "a calculated one from the Alexandria database", "space_group": "R-3", "cell": {"a": 7.933, "c": 33.876}, "sites": [["Cs", "3a", 0, 0, 0], ["Rb", "3b", 0, 0, 0.5], ["Al", "6c", 0, 0, 0.257], ["I", "6c", 0, 0, 0.3325], ["I", "18f", 0.0014, 0.3947, 0.4346]]}}, "notes_on_the_results": {"notes": ["No moments survive from a start with parallel spins.", "The band gap is direct, at Γ."], "on_the_method": {"known_error": "On compounds with a large volume per atom in our tests, it missed measured formation enthalpies by 0.06 eV per atom and volumes by 1.7% on average. Its competing phases and elements may have used any of our builds. Put on one zero, their energies agreed within 0.13 meV per atom in nine of ten, but about one magnetic run in fifty ended in another state."}}, "run_times": {"relaxation_and_ground_state": ["The learned potential PET-MAD, first guess at the structure, which DFT may not use (12 atoms): 11 s on 4 vCPUs (AMD EPYC).", "Our DFT code, r²SCAN+rVV10 single point, 2 runs (12 atoms): 12 s (16 k-points) and 23 s (25 k-points, spin-polarised) on 4 vCPUs (Intel Xeon).", "Our DFT code, r²SCAN+rVV10 relaxation, 2 runs (12 atoms): 9 s (81 k-points, 2 steps) and 11 s (25 k-points, 7 steps) on 16 vCPUs (Intel Xeon).", "Our DFT code, r²SCAN+rVV10 single point with band energies (12 atoms, 25 k-points, bands at 32 k-points): 13 s on 16 vCPUs (Intel Xeon).", "Our DFT code, r²SCAN+rVV10 single point with band energies (12 atoms, 25 k-points, bands at 3 k-points): 15 s on 4 vCPUs (Intel Xeon).", "Our DFT code, r²SCAN+rVV10+SOC single point with band energies, 2 runs (12 atoms, 16 k-points): 15 s (with a search for the band edges over many further k-points) and 23 s (bands at 6 k-points) on 16 vCPUs (Intel Xeon).", "Together these used 23 vCPU-minutes."]}}